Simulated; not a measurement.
{"material": "amorphous Ba₄₀Al₃₅Hf₂₅ oxide", "family": "amorphous high-κ oxides", "design": {"base": "Hf", "second": "Ba", "second_percent": 40, "third": "Al", "third_percent": 35, "fourth": null, "fourth_percent": 0, "nitrogen": 0}, "nominal_atomic_percent": {"Al": 14.43, "Ba": 16.49, "Hf": 10.31, "O": 58.76}, "method": "One cell of this glass, which learned potentials quenched from the melt and DFT then relaxed. One cell's values scatter about the glass's. Springs kept the hot anions from pairing. So fast a quench leaves more disorder than a real glass has, and the composition may really crystallise or unmix. VASP then calculated the cells in r²SCAN+rVV10 at one k-point, without spin. A cell counts as relaxed if no force is over 0.15 eV/Å. A learned potential proposes how the ions follow a strain or a field, and directions in which it slides are pinned. That can leave one cell's modulus a fifth too high. The moduli are Voigt's averages, an upper bound. Neighbours are counted within 1.32 times the cation's usual distance to its three nearest anions, and their means are over the cations. The mean bond length averages each kind of bond's median. The formation energy is from the elements' crystals and molecules, whose runs had their own cutoff and k-meshes, with no correction. The electrons' responses are plain r²SCAN's. The spectrum is of independent electrons on a finer mesh, with the empty bands raised by HSE06's shift. Tauc's line is fitted where α is 30,000 to 200,000 per cm, and no gap is given where it ends well below the cells' lowest transitions. The index is at 633 nm, from ε∞ in a finite field, with that spectrum's dispersion.", "check_against_measurements": {"summary": "Against measurements on dense films and bulk glasses of oxides and oxynitrides, this method's mean error, and its root-mean-square error in a change, were: density 1% low and 5% (45 cases); Young's modulus 18% low and 21% (29 cases); index 1% high and 3% (34 cases); dielectric constant κ 3% low and 37% (76 cases); Tauc gap 13% low and 23% (31 cases, and 1 with no value). Over amorphous materials of all sorts, they were 1% high and 2% for 50 bond lengths, and 1% high and 13% for 53 coordination numbers. No formation energy or thermal conductivity was compared.", "properties": {"density": {"bar": "met", "least_change_taken_as_resolved": "12%"}, "Young's modulus": {"bar": "missed, with an error in a change of 21% (23% among films), against a bar of 11% and 64% for predicting no change", "least_change_taken_as_resolved": "26%"}, "refractive index": {"bar": "missed, with an error in a change of 4.1% among films, against a bar of 3.5% and 19% for predicting no change", "least_change_taken_as_resolved": "7%"}, "dielectric constant κ": {"bar": "missed, with an error in a change of 37% (45% among films), against a bar of 15% and 90% for predicting no change", "least_change_taken_as_resolved": "57%"}, "Tauc gap": {"bar": "missed, with an error in a change of 23%, against a bar of 9% and 39% for predicting no change", "least_change_taken_as_resolved": "26%"}, "mean bond length": {"bar": "missed, with an error in a change of 2.7% among films, against a bar of 2% and 22% for predicting no change", "least_change_taken_as_resolved": "4%"}, "mean coordination number": {"bar": "missed, with an error in a change of 13% (15% among films), against a bar of 10% and 69% for predicting no change", "least_change_taken_as_resolved": "17%"}}}, "atoms_in_the_cell": {"Al": 14, "Ba": 16, "Hf": 10, "O": 57}, "density_g_per_cm3": 5.571, "youngs_modulus_gpa": 75.326, "mean_coordination": 5.925, "mean_bond_length_angstrom": 2.402, "formation_energy_ev_per_atom": -3.39, "static_dielectric_constant": 13.75, "refractive_index": 1.803, "tauc_gap_ev": 5.609, "bulk_modulus_gpa": 67.476, "shear_modulus_gpa": 28.664, "electronic_dielectric_constant": 3.173, "hse06_gap_between_levels_at_gamma_ev": 4.958, "failures": [], "structure_from_the_learned_potential": {"cubic_cell_side_angstrom": 11.633, "positions_angstrom": {"Al": [[7.955, 1.951, 8.47], [10.676, 1.187, 2.81], [0.244, 8.15, 3.332], [0.19, 10.794, 4.667], [9.436, 4.219, 10.636], [5.317, 8.452, 0.556], [5.609, 2.869, 6.54], [8.977, 2.691, 1.913], [9.148, 7.71, 3.766], [3.976, 5.696, 11.047], [9.07, 6.934, 9.645], [0.887, 5.749, 9.576], [2.106, 9.664, 1.008], [2.076, 0.806, 2.851]], "Ba": [[3.027, 6.541, 2.833], [4.183, 10.21, 3.736], [0.783, 3.91, 4.364], [3.167, 3.138, 9.007], [0.409, 6.993, 6.45], [8.168, 11.472, 5.184], [11.239, 5.873, 1.215], [4.748, 0.26, 0.062], [3.205, 8.7, 9.532], [6.438, 5.524, 8.63], [8.654, 10.151, 1.611], [6.648, 5.063, 1.046], [0.439, 0.87, 11.299], [7.877, 10.117, 9.725], [2.188, 0.249, 6.937], [8.338, 4.232, 5.032]], "Hf": [[4.355, 6.053, 5.912], [8.733, 8.008, 7.035], [5.654, 8.822, 6.862], [11.0, 3.527, 8.181], [5.687, 2.041, 3.039], [5.183, 0.037, 8.166], [10.699, 11.453, 8.021], [3.141, 3.314, 1.313], [6.427, 7.324, 3.927], [11.41, 9.156, 9.786]], "O": [[3.393, 1.997, 3.029], [10.034, 9.389, 7.922], [5.129, 2.629, 1.207], [4.514, 1.676, 7.164], [7.152, 3.063, 7.39], [9.991, 2.722, 3.406], [4.054, 5.104, 1.064], [6.934, 7.145, 6.14], [4.794, 8.127, 5.001], [6.09, 0.173, 2.917], [0.338, 6.422, 3.635], [11.317, 11.553, 6.14], [10.377, 10.992, 10.042], [5.552, 7.749, 2.182], [9.169, 3.032, 9.342], [9.398, 3.848, 0.69], [0.857, 10.361, 8.469], [6.121, 2.472, 4.939], [8.93, 0.738, 7.658], [2.553, 2.337, 11.402], [3.646, 0.131, 9.291], [7.409, 3.018, 2.559], [7.82, 8.924, 3.818], [4.438, 7.293, 7.554], [7.709, 7.774, 8.867], [4.79, 4.38, 6.857], [11.075, 4.781, 10.185], [9.552, 1.08, 1.43], [10.284, 8.252, 2.56], [8.134, 6.312, 3.304], [2.283, 5.79, 10.605], [1.789, 11.563, 4.335], [4.992, 7.14, 11.039], [0.111, 1.697, 8.442], [3.742, 9.259, 0.544], [10.569, 3.816, 6.361], [6.676, 0.925, 9.214], [0.645, 1.61, 2.344], [10.509, 11.283, 3.593], [5.462, 9.715, 8.696], [1.523, 8.569, 2.208], [5.388, 5.606, 4.197], [4.827, 4.492, 10.147], [1.631, 4.384, 2.049], [9.731, 7.482, 5.382], [2.561, 5.776, 5.361], [4.741, 10.608, 6.348], [1.045, 4.655, 8.186], [8.37, 5.584, 10.537], [0.718, 7.441, 9.13], [0.51, 9.102, 4.76], [6.512, 9.682, 0.248], [9.939, 8.05, 10.677], [1.047, 9.684, 11.255], [9.728, 6.452, 8.057], [2.457, 11.292, 1.597], [7.5, 9.681, 6.782]]}}, "structure_relaxed_by_dft": {"cubic_cell_side_angstrom": 11.626, "positions_angstrom": {"Al": [[7.942, 1.95, 8.482], [10.671, 1.187, 2.796], [0.248, 8.146, 3.328], [0.181, 10.787, 4.655], [9.433, 4.22, 10.633], [5.314, 8.451, 0.547], [5.601, 2.872, 6.544], [8.971, 2.701, 1.918], [9.145, 7.695, 3.758], [3.977, 5.694, 11.037], [9.053, 6.934, 9.638], [0.884, 5.736, 9.554], [2.113, 9.662, 1.005], [2.08, 0.808, 2.854]], "Ba": [[3.033, 6.538, 2.84], [4.196, 10.214, 3.738], [0.763, 3.91, 4.374], [3.162, 3.146, 9.004], [0.423, 7.02, 6.454], [8.182, 11.472, 5.184], [11.281, 5.87, 1.202], [4.776, 0.249, 0.065], [3.189, 8.7, 9.521], [6.427, 5.519, 8.635], [8.664, 10.14, 1.586], [6.645, 5.058, 1.047], [0.476, 0.843, 11.283], [7.873, 10.119, 9.691], [2.163, 0.284, 6.93], [8.324, 4.235, 5.029]], "Hf": [[4.356, 6.055, 5.909], [8.728, 7.988, 7.024], [5.653, 8.818, 6.871], [10.986, 3.51, 8.187], [5.685, 2.041, 3.046], [5.158, 0.041, 8.166], [10.691, 11.445, 8.017], [3.15, 3.312, 1.314], [6.428, 7.327, 3.925], [11.392, 9.152, 9.776]], "O": [[3.408, 1.987, 3.032], [10.035, 9.372, 7.918], [5.134, 2.632, 1.202], [4.496, 1.681, 7.157], [7.138, 3.061, 7.402], [9.986, 2.714, 3.411], [4.052, 5.108, 1.063], [6.933, 7.135, 6.132], [4.798, 8.122, 5.007], [6.102, 0.173, 2.915], [0.35, 6.421, 3.632], [11.267, 11.535, 6.121], [10.372, 10.982, 10.038], [5.547, 7.758, 2.176], [9.159, 3.025, 9.344], [9.391, 3.861, 0.699], [0.859, 10.347, 8.453], [6.121, 2.467, 4.948], [8.909, 0.726, 7.676], [2.551, 2.343, 11.39], [3.615, 0.134, 9.295], [7.404, 3.022, 2.573], [7.822, 8.917, 3.82], [4.438, 7.284, 7.558], [7.693, 7.769, 8.846], [4.788, 4.383, 6.861], [11.069, 4.774, 10.166], [9.54, 1.091, 1.421], [10.284, 8.24, 2.553], [8.124, 6.305, 3.291], [2.285, 5.776, 10.582], [1.779, 11.559, 4.337], [4.994, 7.135, 11.025], [0.125, 1.68, 8.44], [3.742, 9.261, 0.523], [10.545, 3.759, 6.363], [6.651, 0.934, 9.223], [0.652, 1.613, 2.339], [10.504, 11.265, 3.564], [5.453, 9.719, 8.697], [1.533, 8.567, 2.209], [5.382, 5.603, 4.188], [4.827, 4.475, 10.153], [1.645, 4.384, 2.065], [9.726, 7.446, 5.371], [2.553, 5.783, 5.366], [4.732, 10.603, 6.355], [1.039, 4.645, 8.163], [8.359, 5.581, 10.526], [0.712, 7.433, 9.131], [0.505, 9.096, 4.762], [6.502, 9.691, 0.236], [9.911, 8.059, 10.668], [1.044, 9.679, 11.251], [9.714, 6.439, 8.053], [2.468, 11.287, 1.599], [7.503, 9.674, 6.776]]}}, "run_times": ["melt and quench on the learned potential PET-MAD-S 1.6 (with VASP's single points, to correct its pressure), 6 runs (97 atoms): 7,459 to 11,341 s each on 4 vCPUs (AMD EPYC).", "r²SCAN+rVV10 relaxation in VASP, 6 runs (97 atoms): 380 to 1,898 s each on 16 vCPUs (AMD EPYC, Intel Xeon).", "r²SCAN response to a field in VASP, 4 runs (97 atoms): 1,525 to 2,359 s each on 16 vCPUs (AMD EPYC).", "r²SCAN+rVV10 force constants in VASP, 4 runs (97 atoms): 795 to 1,062 s each on 16 vCPUs (AMD EPYC).", "r²SCAN+rVV10 elastic constants in VASP, 6 runs (97 atoms): 989 to 1,733 s each on 16 vCPUs (AMD EPYC, Intel Xeon).", "HSE06 levels in VASP, 4 runs (97 atoms): 199 to 274 s each on 16 vCPUs (AMD EPYC, Intel Xeon).", "r²SCAN optical spectrum in VASP, 4 runs (97 atoms): 908 to 1,388 s each on 16 vCPUs (AMD EPYC)."]}